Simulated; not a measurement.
{"fragment": "COOH", "formula": "CHO2", "covered_by": "hfac*, 2 in the cell, or 1.3 a nm²", "abbreviations": {"hfac": "hexafluoroacetylacetonate, C5HO2F6"}, "face": "Rh(111)", "about": "Part of a network of reactions for the thermal atomic layer deposition of Rh on itself. The slab was cut from the crystal at rev-vdW-DF2's lattice (a = 3.811 Å), and is 6.6 Å thick, with its lowest 50% of atoms held. In rev-vdW-DF2's tests of this slab with Cl, CO and an adatom, a finer k-mesh than the energies' moved an energy of adsorption by up to 0.01 eV (0.6%), a wider cell (where the site was the same) by 0.04 eV (2.1%), and more held layers by 0.06 eV (3.0%), where the percentages are of those energies' mean size. The clean slab has no moment in rev-vdW-DF2, but r²SCAN+rVV10 has a magnetic state that is 3 meV an atom lower, which isn't used.", "method": "Plane-wave PAW DFT in our DFT code. rev-vdW-DF2 made the structures and vibrations, from starts that learned potentials proposed, and r²SCAN+rVV10, optB88-vdW and RPBE are single points on those structures. optB88-vdW is close kin to rev-vdW-DF2, so their agreement shows little. RPBE has no dispersion, so it binds large fragments too weakly, to the slab and to each other. A star marks what is adsorbed. Energies are electronic, with no zero-point energy unless they say so. PET-MAD ran with D3 dispersion. The slab is Rh100, with its lowest 50 atoms held, in a cell of 1.57 nm² by 25 Å, with a dipole correction. Its k-mesh is 2×2 shifted for structures and 3×3 for energies, which are extrapolated from a Gaussian smearing of 0.2 eV. Each energy had a search for lower electronic states. rev-vdW-DF2's also tested for a magnet, and the other methods have spin only where it found one. In a bond or a structure the slab's atoms are marked (s) and the layer's (l), and z is from the slab's highest atom under the layer alone. Atoms count as bonded within 1.22 times the sum of their covalent radii plus 0.1 Å, and hollows of different stacking aren't told apart. Wavenumbers are with the slab held still, so by the reduced mass the stretch of a bond to one of its atoms is too low, by up to about half where that atom is much the lighter. The layer is held still too, so the stretch of a heavy atom's bond to one of its light atoms can be several times too low. The layer's copies are spectators, and whatever the equation names is added to them. Every structure has that same count, which stay whole on the slab but are arranged anew, and its energy is taken against the layer alone, as its own search arranged it, which needn't be the lowest way. What is added can squeeze the spectators into the rest of a small cell, which can cost more than on a wide face at this coverage. Only a metal atom that is added, bare or in a complex, may bond to spectators, and not if one of its ligands is their like. Any other bond to one counts as another species, and so as another step. Whether such a layer would form, or last at a process's temperature, isn't tested here.", "the_layer_alone_in_rev-vdW-DF2": {"copies_by_their_bonds": {"C to 1 Rh (×3); O to 1 Rh; O to 2 Rh": 2}}, "known_errors": ["Against 9 binding energies of H, O and small molecules on Ru, Rh and Ir, derived from measurements, the mean absolute error was 0.33 eV (29% of the mean size) in rev-vdW-DF2, 0.49 (43%) in r²SCAN+rVV10, 0.33 (29%) in optB88-vdW and 0.29 (25%) in RPBE. In rev-vdW-DF2, all of them were too strong. RPBE's error is mostly that of NH₃ and two alkanes, which it binds too weakly or not at all. In rev-vdW-DF2, 7 differences between them of over 0.2 eV (0.61 on average) were 25% off, and 100% had the right sign. So rev-vdW-DF2 missed our pass mark (0.2 eV and 25%, with differences under 50% off and 85% right in sign). Trends between faces are barely tested. No measured case had a halogen, a precursor or a large ligand, or was on Mo or a compound.", "That check is of clean faces. Among spectators only two values were checked, water's binding among O on Ru and CO's barrier to burning among O on Rh (with 0.44 of a layer, against the measured 0.5), and the mean absolute error was 0.18 eV (20% of the mean size) in rev-vdW-DF2, 0.33 (37%) in r²SCAN+rVV10, 0.18 (21%) in optB88-vdW and 0.27 (30%) in RPBE. These are too few for a pass.", "A lower arrangement may exist. A fragment that is no step's reactant has seldom had such a start.", "Of 161 random states and tops on covered faces, a search twice as long from another seed found one lower by over 0.1 eV for 29 (18%), by 1.12 eV at most, and only a higher one for 25. It found one for 1 of the 2 that had none.", "In 14 random cases with no spin in the narrower cells, VASP's r²SCAN+rVV10 gave the saddles' heights over their two ends within 0.008 eV of this program's on average (1.0% of their mean size), and 0.04 eV at worst."], "search": "The learned potential PET-MAD relaxed 73 starts, and then 48 changes to the lowest. Some were set aside, as a spectator broke up (3 starts); it bonded to a spectator (2 starts); it broke up (1 start). Another learned potential relaxed the lowest again. DFT relaxed 4 of the proposed structures.", "reaction": "2 H2O(g) + CH4(g) → COOH* + 3.5 H2(g)", "its_energy_eV": {"covered": {"rev-vdW-DF2": 0.97, "r²SCAN+rVV10": 1.0, "optB88-vdW": 0.86, "RPBE": 2.0, "range": "1.14 eV, 94% of their mean size (0.14 eV without RPBE)", "signs": "agree"}, "clean": {"rev-vdW-DF2": 1.16, "r²SCAN+rVV10": 1.21, "optB88-vdW": 1.09, "RPBE": 2.01}}, "rise_from_the_clean_face_eV": {"rev-vdW-DF2": -0.19, "r²SCAN+rVV10": -0.21, "optB88-vdW": -0.22, "RPBE": -0.01, "range": "0.21 eV, 133% of their mean size (0.03 eV without RPBE)", "signs": "too near zero to tell"}, "in_rev-vdW-DF2": {"bonded": "O to 1 Rh; C to 1 Rh", "bonded_on_the_clean_face": "O to 1 Rh; C to 1 Rh", "bonds_to_the_slab_Å": {"O1–Rh(s)": [2.15], "C2–Rh(s)": [1.98]}, "own_bonds_Å": {"O1–C2": 1.26, "C2–O3": 1.31, "O3–H4": 1.0}, "bader_charge_e": -0.15, "bader_charges_e": {"O1": -1.04, "C2": 1.35, "O3": -1.09, "H4": 0.63}, "work_function_eV": {"the_layer_alone": 5.93, "with_it": 5.95}, "wavenumbers_cm-1": "80 156 170 296 349 499 712 812 1182 1296 1463 3087", "to_the_nearest_spectators_Å": ["H4–O(l) 1.74", "O1–F(l) 2.88"], "structure_Å": "O1 0.00 0.00 1.87; C2 0.74 1.01 1.70; O3 1.31 1.56 2.74; H4 1.94 2.29 2.46; Rh(s) -0.36 -0.67 -0.14; Rh(s) 0.97 1.64 -0.16; O(l) 2.97 3.54 1.82; F(l) 2.27 -1.62 2.57"}, "notes": ["Some of the clean face's values are from a cell of another width."], "run_times": ["a search for a fragment's layers with the learned potential PET-MAD (184 atoms): 4,902 s on 16 vCPUs (AMD EPYC).", "anneals by molecular dynamics, and relaxations with a learned potential, and not DFT (128 atoms): 99 s on one shared H100.", "relaxations with a learned potential, and not DFT, 2 runs (128 to 132 atoms): 1 to 2 s each on one shared H100.", "rev-vdW-DF2 relaxation of a slab in our DFT code, 8 runs (128 to 132 atoms): 250 to 825 s each on 16 vCPUs (AMD EPYC, Intel Xeon).", "rev-vdW-DF2 single point on a slab in our DFT code, with a search for lower electronic states, 4 runs (128 to 132 atoms): 104 to 2,424 s each on 16 vCPUs (AMD EPYC, Intel Xeon).", "a search for a fragment's poses with the learned potential PET-MAD (104 atoms): 664 s on 16 vCPUs (AMD EPYC).", "a search for a fragment's poses among spectators with the learned potential PET-MAD (132 atoms): 905 s on 16 vCPUs (AMD EPYC).", "r²SCAN+rVV10 single point on a slab in our DFT code, with a search for lower electronic states, 2 runs (128 to 132 atoms): 488 to 762 s each on 16 vCPUs (AMD EPYC, Intel Xeon).", "optB88-vdW single point on a slab in our DFT code, with a search for lower electronic states, 2 runs (128 to 132 atoms): 143 to 548 s each on 16 vCPUs (AMD EPYC, Intel Xeon).", "RPBE single point on a slab in our DFT code, with a search for lower electronic states, 2 runs (128 to 132 atoms): 91 to 192 s each on 16 vCPUs (AMD EPYC, Intel Xeon).", "rev-vdW-DF2 force constants of an adsorbate by finite differences in our DFT code (132 atoms): 1,098 s on 16 vCPUs (Intel Xeon)."]}